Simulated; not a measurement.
{"formula": "Sr(BF4)2", "space_group": "C2/m", "property": "band gap under pressure", "method": {"name": "r²SCAN, from cells of slightly less and more volume with the shape and atoms relaxed, at 0 K", "program": "dft", "known_error": "In our tests of r²SCAN on nine mostly stiff crystals without moments, the gap's dE/d ln V was on average 1.0 eV from the measured one and its dE/dP 7 meV per GPa, though a soft crystal's error per GPa can be many times that."}, "notes": ["The remaining notes are on the crystal's structure and ground state.", "The gap of a halide in r²SCAN is typically 25 to 35% too narrow, by our tests."], "values": {"gap_slope_with_pressure_meV_per_GPa": 128, "gap_slope_with_log_volume_eV": -4.6, "least_direct_gap_slope_with_log_volume_eV": -4.9, "hydrostatic_bulk_modulus_GPa": 36.0}, "structure": {"cell": {"a": 9.487, "b": 4.939, "c": 6.065, "beta": 113.68}, "sites": [["Sr", "2a", 0, 0, 0], ["B", "4i", 0.2058, 0, 0.6929], ["F", "4i", 0.1613, 0, 0.4442], ["F", "4i", 0.3679, 0, 0.8102], ["F", "8j", 0.148, 0.2278, 0.7658]], "relaxed_in": "r²SCAN", "starting_structure": "a calculated one from the Alexandria database"}, "ground_state": {"method": "r²SCAN", "program": "dft", "energy_above_hull_meV_per_atom": 28, "band_gap_eV": 9.39, "magnetic_order": "none"}, "notes_on_the_results": {"notes": ["With 2% less and more volume (steps of 0.02 in ln V), and the shape and atoms relaxed, the pressure changes by +0.77 and −0.67 GPa, which is a bulk modulus of 36.0 GPa. Each 1% of volume changes a by 0.52%, b by 0.44% and c by 0.05%, and the angles too.", "The r²SCAN gap changes by +92 meV when squeezed and by −92 meV when stretched, so dE/d ln V is −4.60 eV and dE/dP is 127.6 meV per GPa.", "The least direct gap changes by +98 meV when squeezed and by −98 meV when stretched, so its dE/d ln V is −4.90 eV and its dE/dP is 136.0 meV per GPa.", "The remaining notes are on the crystal's structure and ground state.", "The crystal lies 28 meV per atom above another structure of this formula, in space group Pbca."]}, "run_times": {"this_property": ["r²SCAN relaxation in a fixed cell, 9 runs (11 atoms, 300 k-points): from 10 s (1 step) to 16 s (5 steps) on 16 vCPUs (Intel Xeon), summing to 1.9 min.", "r²SCAN single point with band energies, 3 runs (11 atoms, 72 k-points, bands at 63 k-points): 12 to 13 s each on 4 vCPUs (Intel Xeon), summing to 38 s.", "Together these used 32 vCPU-minutes."]}}